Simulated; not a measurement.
{"material": "amorphous SiO₂/largely crystalline HfO₂ with an oxide layer of 50% Be and 50% Ti", "family": "dipole layers between amorphous silica and largely crystalline hafnia", "design": {"dopant": "Ti", "codopant": "Be", "share": 50}, "added_cations_1e14_per_cm2": {"Be": 3.63, "Ti": 3.63}, "method": "Learned potentials made this structure. NEP89 quenched the two films, and PET-MAD relaxed them, and then, with every mass set to 25 u, melted the middle of the stack at 5000 K, held it at 3200 K for 4.5 ps, cooled it to 1400 K in 9 ps and then to 100 K, and relaxed it. r²SCAN at 500 eV (PAW, Γ point, dipole correction) then relaxed it for up to 12 steps, towards 0.12 eV/Å. Atoms tagged 0 stayed where the potentials put them, and those tagged 2 moved as one body. The undoped stacks' and crystalline oxides' values were calculated beforehand in the DFT code, with the same PAW files. A threshold shift is the vacuum step of a blank, which is the same stack with a layer of HfO₂, less this stack's.", "check_against_measurements": "This method missed its check: for six elements, differences between mean shifts were 0.32 V off, where 0.25 was allowed and predicting no change gives 0.44. That supports a large change's direction, and not its size. The other quantities are unchecked. No measured shift was compared for Be. Measured with Ti alone, in other stacks: about +0.25 V for 1 nm of its oxide (Maeng et al., Applied Physics Letters 96, 082905, 2010).", "limits": "There is no silicon channel, gate metal or fixed charge, and the layer was put at the interface by hand. The potentials have no explicit long-range electrostatics. PET-MAD's energies favour large dipoles more than r²SCAN's do, so it probably exaggerates differences between layers. The slab's free faces can set its gap. The melt's height is fixed by an assumed volume for each oxide, which the added thickness mostly repeats.", "note": "This is one small glass. Its step scatters from glass to glass by 0.6 to 1.2 V, depending on the layer, so only the mean of many is a prediction. A state's shares are as the DFT code divides it among the atoms, and another division would give other shares.", "zero_of_the_shifts": "The blank only adds HfO₂ to HfO₂, which should shift nothing, yet its vacuum step lies 0.26 ± 0.05 V from that of the stack with no layer, for an unknown cause. So the zero of these shifts is unsure by about that much, and those from the blank were mostly more negative than the measured ones.", "threshold_shift_of_all_cells_V": {"mean": 0.081, "standard_error": 0.068, "cells": 128, "mean_from_the_stack_with_no_layer": 0.345}, "r2SCAN": {"vacuum_step_hafnia_less_silica_eV": -0.37, "slab_gap_eV": 3.466, "highest_filled_state_shares": {"O": 0.95, "Si": 0.0, "Hf": 0.04, "Be": 0.01, "Ti": 0.0}, "lowest_empty_state_shares": {"O": 0.21, "Si": 0.01, "Hf": 0.03, "Be": 0.0, "Ti": 0.75}, "threshold_shift_V": -0.685, "largest_force_left_eV_per_angstrom": 0.099, "dopants": {"Be": {"effective_coordination_number": 3.08, "oxygen_bond_angstrom": 1.59, "share_of_its_oxygens_on_Si": 0.09, "share_of_its_oxygens_on_Hf": 0.82}, "Ti": {"effective_coordination_number": 3.77, "oxygen_bond_angstrom": 1.826, "share_of_its_oxygens_on_Si": 0.19, "share_of_its_oxygens_on_Hf": 0.81}}, "Si_O_Si_bridges": 43, "oxygens_on_one_Si": 10, "O_O_bonds": 0}, "structure_from_the_learned_potentials": {"cell_angstrom": [10.5, 10.5, 28.0], "elements": "O Si O O O Si Si Si Si O O Si O O Si O O Si O O O Si O O O O O Si Si Si O O O O O Si O Si O Si O O O Si Si O O O Si Si O O Si O Si O O O O O O Si O O Si O O O O O O Si Hf O O Hf O Hf O Hf O O Hf O Hf O O O O O Hf Hf Hf O O Hf O O O Hf O Hf O Hf O O O O Hf Hf Hf Hf O Hf O O O Hf O O O O O Hf O Hf O O O O Hf O O O O Hf O O O O O Hf O O O O Be O Ti O O Ti O Be Ti O O Be Ti Be O O O O", "tags": "00010110100001111010110111100011010001011100000110011110100001100101011122221121112222111111222122112222111122111222211221212211111221112122221111111111111111111111", "positions_angstrom": [[9.705, 2.914, 5.143], [5.353, 4.503, 6.554], [2.316, 9.972, 5.668], [6.251, 3.614, 10.481], [0.91, 6.389, 7.483], [9.167, 6.183, 11.824], [6.642, 9.748, 10.68], [0.956, 6.766, 5.884], [1.592, 7.103, 11.486], [6.154, 0.969, 7.749], [7.594, 1.298, 5.581], [10.492, 2.656, 8.293], [0.578, 3.699, 7.198], [7.562, 8.624, 9.978], [4.994, 2.617, 10.978], [1.526, 7.281, 9.878], [2.098, 10.109, 10.131], [9.18, 1.547, 5.92], [5.339, 9.898, 9.769], [6.654, 5.392, 6.174], [1.155, 3.671, 11.512], [2.236, 10.127, 11.764], [1.204, 1.643, 8.671], [9.021, 10.228, 12.51], [6.98, 7.594, 15.09], [5.719, 1.928, 12.264], [9.128, 4.508, 11.894], [7.882, 5.614, 7.18], [3.874, 9.891, 6.204], [2.011, 6.292, 8.669], [0.155, 6.735, 12.104], [6.345, 6.229, 9.817], [5.508, 2.968, 6.037], [2.601, 5.869, 11.807], [10.183, 0.298, 5.57], [0.75, 9.684, 6.133], [4.953, 0.424, 5.502], [7.67, 7.135, 9.455], [9.308, 1.839, 7.518], [2.478, 4.464, 10.994], [10.039, 0.004, 9.929], [3.75, 3.571, 11.343], [0.666, 5.363, 5.061], [6.073, 1.426, 6.184], [3.725, 6.947, 6.366], [9.153, 5.271, 6.335], [5.13, 4.514, 8.175], [2.273, 4.853, 9.413], [10.125, 3.462, 11.116], [10.303, 4.247, 5.876], [4.221, 5.457, 5.909], [9.957, 3.52, 9.529], [0.947, 0.079, 9.109], [7.563, 0.6, 10.553], [6.313, 4.694, 9.27], [3.804, 10.355, 7.768], [9.42, 2.072, 11.556], [2.442, 7.147, 5.43], [4.506, 8.368, 6.129], [0.769, 9.697, 7.766], [0.193, 8.203, 5.667], [2.196, 5.065, 17.997], [6.405, 9.366, 12.224], [7.91, 7.113, 7.83], [4.909, 0.551, 8.718], [2.261, 8.434, 12.19], [7.689, 4.542, 8.401], [4.499, 1.794, 9.67], [3.37, 6.848, 7.963], [1.03, 0.401, 12.435], [8.916, 6.483, 10.251], [9.089, 0.516, 11.108], [0.878, 6.532, 22.5], [0.87, 2.529, 20.932], [0.878, 5.055, 21.116], [4.376, 1.278, 22.513], [9.59, 8.908, 19.282], [2.707, 0.111, 16.661], [2.628, 5.381, 22.933], [0.459, 2.469, 18.74], [9.759, 8.629, 14.361], [6.758, 4.375, 13.469], [6.126, 3.941, 21.406], [6.128, 0.129, 22.939], [0.874, 1.274, 22.512], [7.874, 10.308, 21.118], [7.079, 4.566, 16.598], [9.32, 1.211, 19.046], [2.712, 8.812, 19.371], [5.169, 8.578, 16.619], [4.953, 10.309, 13.753], [4.951, 2.219, 18.787], [7.877, 6.53, 22.503], [4.373, 7.778, 20.925], [0.876, 10.31, 21.111], [8.101, 4.401, 18.333], [2.625, 2.571, 22.887], [7.871, 2.531, 20.927], [1.116, 6.166, 18.484], [10.243, 0.849, 14.052], [6.129, 7.821, 22.88], [7.876, 1.279, 22.511], [4.377, 10.306, 21.124], [2.626, 3.939, 21.411], [6.01, 6.618, 18.306], [3.957, 0.592, 15.196], [7.734, 9.2, 17.276], [10.416, 8.575, 16.996], [6.126, 9.192, 21.408], [9.625, 9.195, 21.397], [7.926, 8.774, 13.65], [7.374, 5.595, 14.881], [2.407, 8.667, 16.99], [4.377, 6.525, 22.508], [2.62, 7.824, 22.878], [9.619, 2.575, 22.889], [7.872, 7.78, 20.918], [0.979, 8.067, 18.682], [1.291, 10.263, 15.046], [9.627, 5.386, 22.93], [4.376, 5.054, 21.117], [6.659, 1.344, 18.826], [9.627, 7.826, 22.868], [4.441, 8.017, 18.426], [4.373, 2.527, 20.928], [2.625, 9.192, 21.403], [0.382, 2.67, 14.504], [2.244, 3.777, 19.064], [1.625, 4.424, 16.61], [5.989, 8.961, 19.33], [7.661, 7.846, 18.786], [9.628, 0.131, 22.928], [6.126, 5.379, 22.931], [8.663, 6.225, 18.308], [9.693, 3.253, 17.142], [9.427, 10.328, 17.486], [2.622, 0.129, 22.932], [9.342, 5.198, 15.088], [7.876, 5.058, 21.115], [0.878, 7.78, 20.914], [6.123, 2.572, 22.882], [9.624, 3.943, 21.412], [4.583, 3.474, 17.267], [5.186, 5.961, 15.564], [3.685, 0.075, 12.222], [0.964, 0.856, 17.617], [5.19, 7.569, 15.323], [8.102, 6.804, 12.847], [0.043, 3.975, 15.698], [3.594, 5.954, 17.957], [9.689, 3.871, 19.432], [0.806, 8.507, 15.323], [8.222, 2.052, 13.794], [7.902, 1.443, 19.671], [7.39, 2.936, 12.648], [6.717, 9.984, 14.781], [3.778, 0.79, 18.165], [2.992, 7.929, 13.702], [5.26, 5.135, 17.198], [6.63, 9.093, 16.147], [6.293, 3.993, 19.241], [1.896, 7.347, 14.529], [9.263, 0.529, 15.727], [4.405, 8.355, 14.082]]}, "structure_after_r2SCAN": {"cell_angstrom": [10.5, 10.5, 28.0], "elements": "O Si O O O Si Si Si Si O O Si O O Si O O Si O O O Si O O O O O Si Si Si O O O O O Si O Si O Si O O O Si Si O O O Si Si O O Si O Si O O O O O O Si O O Si O O O O O O Si Hf O O Hf O Hf O Hf O O Hf O Hf O O O O O Hf Hf Hf O O Hf O O O Hf O Hf O Hf O O O O Hf Hf Hf Hf O Hf O O O Hf O O O O O Hf O Hf O O O O Hf O O O O Hf O O O O O Hf O O O O Be O Ti O O Ti O Be Ti O O Be Ti Be O O O O", "tags": "00010110100001111010110111100011010001011100000110011110100001100101011122221121112222111111222122112222111122111222211221212211111221112122221111111111111111111111", "positions_angstrom": [[9.705, 2.914, 5.143], [5.353, 4.503, 6.554], [2.316, 9.972, 5.668], [6.231, 3.618, 10.472], [0.91, 6.389, 7.483], [9.174, 6.236, 11.81], [6.646, 9.766, 10.657], [0.956, 6.766, 5.884], [1.606, 7.133, 11.48], [6.154, 0.969, 7.749], [7.594, 1.298, 5.581], [10.492, 2.656, 8.293], [0.578, 3.699, 7.198], [7.566, 8.643, 9.958], [4.976, 2.62, 10.973], [1.528, 7.288, 9.869], [2.092, 10.099, 10.1], [9.18, 1.547, 5.92], [5.334, 9.894, 9.756], [6.654, 5.392, 6.174], [1.137, 3.714, 11.512], [2.23, 10.158, 11.733], [1.204, 1.643, 8.671], [8.987, 10.313, 12.504], [6.971, 7.682, 15.047], [5.701, 1.941, 12.263], [9.113, 4.561, 11.872], [7.882, 5.614, 7.18], [3.874, 9.891, 6.204], [2.011, 6.292, 8.669], [0.17, 6.76, 12.097], [6.364, 6.232, 9.821], [5.508, 2.968, 6.037], [2.617, 5.898, 11.793], [10.183, 0.298, 5.57], [0.75, 9.684, 6.133], [4.953, 0.424, 5.502], [7.68, 7.151, 9.453], [9.308, 1.839, 7.518], [2.471, 4.487, 10.998], [10.017, 0.042, 9.915], [3.736, 3.579, 11.332], [0.666, 5.363, 5.061], [6.073, 1.426, 6.184], [3.725, 6.947, 6.366], [9.153, 5.271, 6.335], [5.13, 4.514, 8.175], [2.27, 4.855, 9.408], [10.108, 3.506, 11.113], [10.303, 4.247, 5.876], [4.221, 5.457, 5.909], [9.955, 3.532, 9.519], [0.93, 0.083, 9.107], [7.548, 0.63, 10.514], [6.314, 4.702, 9.268], [3.804, 10.355, 7.768], [9.407, 2.116, 11.548], [2.442, 7.147, 5.43], [4.506, 8.368, 6.129], [0.769, 9.697, 7.766], [0.193, 8.203, 5.667], [2.15, 5.205, 17.908], [6.403, 9.399, 12.197], [7.91, 7.113, 7.83], [4.909, 0.551, 8.718], [2.26, 8.476, 12.169], [7.689, 4.542, 8.401], [4.494, 1.797, 9.661], [3.37, 6.848, 7.963], [1.009, 0.441, 12.368], [8.945, 6.516, 10.228], [9.067, 0.567, 11.092], [0.834, 6.662, 22.432], [0.826, 2.659, 20.864], [0.834, 5.185, 21.048], [4.332, 1.408, 22.445], [9.545, 9.043, 19.21], [2.665, 0.232, 16.605], [2.584, 5.511, 22.864], [0.414, 2.596, 18.673], [9.756, 8.677, 14.302], [6.69, 4.466, 13.4], [6.082, 4.071, 21.338], [6.084, 0.259, 22.871], [0.83, 1.404, 22.444], [7.83, 10.438, 21.05], [7.044, 4.675, 16.531], [9.274, 1.351, 18.972], [2.674, 8.942, 19.306], [5.145, 8.699, 16.566], [4.952, 10.434, 13.717], [4.906, 2.352, 18.73], [7.833, 6.66, 22.435], [4.329, 7.908, 20.857], [0.832, 10.44, 21.043], [8.067, 4.528, 18.263], [2.581, 2.701, 22.819], [7.827, 2.661, 20.859], [1.071, 6.303, 18.399], [10.249, 0.964, 14.0], [6.085, 7.95, 22.812], [7.832, 1.409, 22.443], [4.333, 10.436, 21.056], [2.582, 4.069, 21.343], [5.969, 6.746, 18.248], [3.929, 0.699, 15.133], [7.699, 9.338, 17.221], [10.391, 8.708, 16.94], [6.082, 9.322, 21.34], [9.581, 9.325, 21.329], [7.905, 8.848, 13.637], [7.312, 5.687, 14.823], [2.386, 8.801, 16.936], [4.333, 6.655, 22.44], [2.576, 7.953, 22.81], [9.575, 2.705, 22.821], [7.828, 7.91, 20.85], [0.944, 8.195, 18.63], [1.274, 10.365, 14.976], [9.583, 5.516, 22.862], [4.332, 5.184, 21.049], [6.61, 1.482, 18.771], [9.583, 7.956, 22.8], [4.401, 8.146, 18.377], [4.329, 2.657, 20.859], [2.581, 9.322, 21.335], [0.378, 2.785, 14.438], [2.185, 3.915, 18.965], [1.601, 4.604, 16.495], [5.945, 9.089, 19.263], [7.622, 7.977, 18.732], [9.584, 0.261, 22.86], [6.082, 5.509, 22.863], [8.615, 6.351, 18.243], [9.68, 3.394, 17.059], [9.39, 10.452, 17.422], [2.578, 0.259, 22.863], [9.282, 5.288, 14.98], [7.832, 5.188, 21.047], [0.834, 7.91, 20.846], [6.079, 2.702, 22.814], [9.58, 4.073, 21.344], [4.538, 3.6, 17.202], [5.153, 6.08, 15.508], [3.671, 0.142, 12.17], [0.923, 0.98, 17.548], [5.168, 7.687, 15.286], [8.092, 6.887, 12.791], [0.018, 4.112, 15.611], [3.554, 6.076, 17.895], [9.644, 3.995, 19.359], [0.787, 8.606, 15.275], [8.219, 2.188, 13.787], [7.861, 1.584, 19.606], [7.352, 3.02, 12.635], [6.698, 10.093, 14.741], [3.732, 0.93, 18.105], [2.994, 8.011, 13.699], [5.219, 5.257, 17.148], [6.582, 9.252, 16.122], [6.244, 4.135, 19.16], [1.891, 7.429, 14.513], [9.247, 0.606, 15.635], [4.395, 8.466, 14.044]]}, "run_times": ["melt and quench of 2 cells with the learned potential PET-MAD, 64 runs (164 atoms): 2,217 to 6,527 s each on 4 vCPUs (AMD EPYC, Intel Xeon).", "r²SCAN relaxation, 128 runs (164 atoms): 104 to 839 s each on 16 vCPUs (AMD EPYC, Intel Xeon).", "HSE06 single point, 4 runs (164 atoms): 380 to 562 s each on 16 vCPUs (AMD EPYC)."]}